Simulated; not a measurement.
{"fragment": "SiHI2", "formula": "SiHI2", "covered_by": "I*, 13 in the cell, or 8.3 a nm²", "face": "IrSi(011)", "about": "Part of a network of reactions for the thermal atomic layer deposition of IrSi on itself. The slab was cut from the crystal at rev-vdW-DF2's lattice (a = 5.556, b = 3.295, c = 6.265 Å), and is 7.4 Å thick, with its lowest 50% of atoms held and Si outermost. In rev-vdW-DF2 it had the lowest surface energy, by only 1 to 3%, of 38 endings of 9 low-index faces that aren't polar, each in its smallest cell, at chemical potentials midway between those of the film's equilibria with its two neighbouring solids. In rev-vdW-DF2's tests of this slab with Cl, CO and an adatom, a finer k-mesh than the energies' moved an energy of adsorption by up to 0.03 eV (1.6%), and more held layers by 0.07 eV (4.1%), where the percentages are of those energies' mean size.", "method": "Plane-wave PAW DFT in our DFT code. rev-vdW-DF2 made the structures and vibrations, from starts that learned potentials proposed, and r²SCAN+rVV10, optB88-vdW and RPBE are single points on those structures. optB88-vdW is close kin to rev-vdW-DF2, so their agreement shows little. RPBE has no dispersion, so it binds large fragments too weakly, to the slab and to each other. A star marks what is adsorbed. Energies are electronic, with no zero-point energy unless they say so. PET-MAD ran with D3 dispersion. The slab is Ir48Si48, with its lowest 48 atoms held, in a cell of 1.57 nm² by 25 Å, with a dipole correction. Its k-mesh is 2×2 shifted for structures and 2×2 shifted for energies, which are extrapolated from a Gaussian smearing of 0.2 eV. Each energy had a search for lower electronic states. rev-vdW-DF2's also tested for a magnet, and the other methods have spin only where it found one. In a bond or a structure the slab's atoms are marked (s) and the layer's (l), and z is from the slab's highest atom under the layer alone. Atoms count as bonded within 1.22 times the sum of their covalent radii plus 0.1 Å, and hollows of different stacking aren't told apart. Wavenumbers are with the slab held still, so by the reduced mass the stretch of a bond to one of its atoms is too low, by up to about half where that atom is much the lighter. The layer is held still too, so the stretch of a heavy atom's bond to one of its light atoms can be several times too low. The layer's copies are spectators, and whatever the equation names is added to them. Every structure has that same count, which stay whole on the slab but are arranged anew, and its energy is taken against the layer alone, as its own search arranged it, which needn't be the lowest way. What is added can squeeze the spectators into the rest of a small cell, which can cost more than on a wide face at this coverage. Only a metal atom that is added, bare or in a complex, may bond to spectators, and not if one of its ligands is their like. Any other bond to one counts as another species, and so as another step. Whether such a layer would form, or last at a process's temperature, isn't tested here.", "the_layer_alone_in_rev-vdW-DF2": {"copies_by_their_bonds": {"I to 1 Si": 6, "I to 2 Ir and 1 Si": 5, "I to 2 Ir": 2}}, "known_errors": ["Against 9 binding energies of H, O and small molecules on Ru, Rh and Ir, derived from measurements, the mean absolute error was 0.33 eV (29% of the mean size) in rev-vdW-DF2, 0.49 (43%) in r²SCAN+rVV10, 0.33 (29%) in optB88-vdW and 0.29 (25%) in RPBE. In rev-vdW-DF2, all of them were too strong. RPBE's error is mostly that of NH₃ and two alkanes, which it binds too weakly or not at all. In rev-vdW-DF2, 7 differences between them of over 0.2 eV (0.61 on average) were 25% off, and 100% had the right sign. So rev-vdW-DF2 missed our pass mark (0.2 eV and 25%, with differences under 50% off and 85% right in sign). Trends between faces are barely tested. No measured case had a halogen, a precursor or a large ligand, or was on Mo or a compound.", "That check is of clean faces. Among spectators only two values were checked, water's binding among O on Ru and CO's barrier to burning among O on Rh (with 0.44 of a layer, against the measured 0.5), and the mean absolute error was 0.18 eV (20% of the mean size) in rev-vdW-DF2, 0.33 (37%) in r²SCAN+rVV10, 0.18 (21%) in optB88-vdW and 0.27 (30%) in RPBE. These are too few for a pass.", "A lower arrangement may exist. A fragment that is no step's reactant has seldom had such a start.", "Of 161 random states and tops on covered faces, a search twice as long from another seed found one lower by over 0.1 eV for 29 (18%), by 1.12 eV at most, and only a higher one for 25. It found one for 1 of the 2 that had none.", "In 14 random cases with no spin in the narrower cells, VASP's r²SCAN+rVV10 gave the saddles' heights over their two ends within 0.008 eV of this program's on average (1.0% of their mean size), and 0.04 eV at worst."], "search": "The learned potential PET-MAD relaxed 64 starts, and then 32 changes to the lowest. Some were set aside, as two spectators came within bonding distance (31 starts); it bonded to a spectator (13 starts); a spectator rose out of contact with the slab (12 starts); it broke up (1 start). Another learned potential relaxed the lowest again. DFT relaxed 5 of the proposed structures.", "reaction": "2 HI(g) + SiH4(g) → SiHI2* + 2.5 H2(g)", "its_energy_eV": {"covered": {"rev-vdW-DF2": -0.63, "r²SCAN+rVV10": -0.54, "optB88-vdW": -0.6, "RPBE": 1.05, "range": "1.68 eV, 238% of their mean size (0.09 eV without RPBE)", "signs": "differ, but only by RPBE's"}, "clean": {"rev-vdW-DF2": -3.46, "r²SCAN+rVV10": -3.78, "optB88-vdW": -3.38, "RPBE": -2.31}}, "rise_from_the_clean_face_eV": {"rev-vdW-DF2": 2.83, "r²SCAN+rVV10": 3.24, "optB88-vdW": 2.78, "RPBE": 3.36, "range": "0.58 eV, 19% of their mean size (0.46 eV without RPBE)", "signs": "agree"}, "in_rev-vdW-DF2": {"bonded": "Si to 1 Si", "bonded_on_the_clean_face": "Si to 2 Ir; H to 1 Ir; I to 1 Si", "bonds_to_the_slab_Å": {"Si2–Si(s)": [2.54]}, "own_bonds_Å": {"I1–Si2": 2.5, "Si2–H3": 1.49, "Si2–I4": 2.55}, "bader_charge_e": -0.18, "bader_charges_e": {"I1": -0.45, "Si2": 1.31, "H3": -0.64, "I4": -0.41}, "work_function_eV": {"the_layer_alone": 4.99, "with_it": 5.08}, "wavenumbers_cm-1": "30 44 52 65 69 100 184 313 337 692 750 2123", "to_the_nearest_spectators_Å": ["Si2–I(l) 3.47", "I4–I(l) 3.60", "Si2–I(l) 3.62"], "structure_Å": "I1 0.00 0.00 4.04; Si2 1.58 -1.21 2.52; H3 2.74 -0.26 2.47; I4 2.64 -2.75 4.24; Si(s) 1.12 -1.43 0.03; I(l) 4.75 -1.90 1.26; I(l) 2.71 -4.74 1.23; I(l) 2.11 2.23 1.54"}, "doubts": ["Some of these results are doubtful; see the notes after them."], "notes_on_the_results": {"doubts": ["In rev-vdW-DF2 1 of 5 starts of SiHI2* didn't stay as they were. The lowest of those bonded to a spectator, or changed or pushed off one, 0.16 eV above the given state.", "In rev-vdW-DF2 2 of 5 starts of SiHI2* on the clean face didn't stay as they were. The lowest of those became SiHI* + I*, 0.56 eV below the given state, which may be short-lived."]}, "run_times": ["a search for a fragment's layers with the learned potential PET-MAD (116 atoms): 2,342 s on 16 vCPUs (AMD EPYC).", "anneals by molecular dynamics, and relaxations with a learned potential, and not DFT (109 atoms): 118 s on one shared H100.", "relaxations with a learned potential, and not DFT, 2 runs (109 to 113 atoms): 2 s each on one shared H100.", "rev-vdW-DF2 relaxation of a slab in our DFT code, 10 runs (109 to 113 atoms): 110 to 506 s each on 16 vCPUs (AMD EPYC, Intel Xeon).", "rev-vdW-DF2 single point on a slab in our DFT code, with a search for lower electronic states, 5 runs (109 to 113 atoms): 39 to 748 s each on 16 vCPUs (AMD EPYC, Intel Xeon).", "a search for a fragment's poses with the learned potential PET-MAD (100 atoms): 560 s on 16 vCPUs (Intel Xeon).", "a search for a fragment's poses among spectators with the learned potential PET-MAD (113 atoms): 393 s on 16 vCPUs (AMD EPYC).", "r²SCAN+rVV10 single point on a slab in our DFT code, with a search for lower electronic states, 2 runs (109 to 113 atoms): 168 to 590 s each on 16 vCPUs (AMD EPYC, Intel Xeon).", "optB88-vdW single point on a slab in our DFT code, with a search for lower electronic states, 2 runs (109 to 113 atoms): 56 to 68 s each on 16 vCPUs (AMD EPYC, Intel Xeon).", "RPBE single point on a slab in our DFT code, with a search for lower electronic states, 2 runs (109 to 113 atoms): 26 to 42 s each on 16 vCPUs (AMD EPYC, Intel Xeon).", "rev-vdW-DF2 force constants of an adsorbate by finite differences in our DFT code (113 atoms): 980 s on 16 vCPUs (Intel Xeon)."]}